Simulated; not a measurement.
{"formula": "Ag2HfF6", "space_group": "P-62m", "property": "point defect", "of": {"defect": "Nb on Hf's site"}, "method": {"name": "HSE06 supercell at one k-point, with the atoms held where r²SCAN left them after a search in PBEsol, and corrected for its size", "program": "VASP 6.6.1, with our DFT code for the band gap and the permittivities, and pydefect 0.10.1 for the correction"}, "notes": ["Charges from +1 to −1 were calculated, in a supercell of 81 atoms whose images lie 10.2 Å apart. There, at one mean-value k-point, away from Γ, VASP relaxed twelve defect structures with PBEsol, and then, with r²SCAN, the best at each charge that the defect held. A relaxation stops, often at its first step in the second functional, once it is predicted to gain under 4 meV more in the first or 8 meV in the second, and that gain is counted. One that runs out of steps may have up to 50 meV left. The size correction (after Kumagai and Oba) uses a static permittivity of 7.4 to 13.4 by axis.", "Where Nb has a partly filled d or f shell, its levels are less sure, since its structures and spins come from semilocal functionals, and a hybrid too can misplace such a shell.", "Only the nearest neighbours are listed, so longer bonds may be left out.", "The remaining notes are on the crystal's structure and ground state.", "r²SCAN puts Cu's and Ag's filled d levels too high, so such a compound's gap is typically 1 to 2 eV too narrow, and can close.", "With spin–orbit coupling a gap in r²SCAN is usually too narrow, so it needn't be nearer the real one than the gap without."], "caution": "Some of these results are doubtful; see the notes after them.", "values": {"host_band_gap_eV": 4.57, "stable_charges": [1, 0], "transition_levels": [{"charges": "+1/0", "above_valence_band_eV": 3.09, "below_conduction_band_eV": 1.47}]}, "structure": {"cell": {"a": 6.143, "c": 3.411}, "sites": [["Ag", "2c", "1/3", "2/3", 0], ["Hf", "1b", 0, 0, 0.5], ["F", "3f", 0.2279, 0, 0], ["F", "3g", 0.664, 0, 0.5]], "relaxed_in": "r²SCAN", "starting_structure": "a calculated one, made by putting other elements into a structure from the Materials Project or the Crystallography Open Database and relaxing it with the learned potential PET-OMat"}, "ground_state": {"method": "r²SCAN", "program": "our DFT code", "energy_above_hull_meV_per_atom": 15, "magnetic_order": "none"}, "notes_on_the_results": {"notes": ["VASP then ran HSE06 on four of the defect's structures and on the perfect cell, with the atoms held. Those are the states that were stable in r²SCAN or might become so, with any other spin that lay lowest in PBEsol but that neither of the two could hold, and the hybrid hasn't tested any other charge. The valence-band top is the perfect cell's highest level, moved by r²SCAN's step from its k-point to the true top, and the gap of 4.6 eV is HSE06's by our DFT code. These values leave out spin–orbit coupling, which narrows the ground state's gap by 0.21 eV.", "As the Fermi level rises through the gap, the defect's charge goes from +1 to 0. (+1/0) lies 3.09 eV above the valence-band top and 1.47 eV below the conduction-band bottom. No negative state was found to be stable in the gap.", "Counting from the valence-band top, the study from r²SCAN's energies, in the same gap, has (+1/0) at 3.16 eV.", "At a charge of +1, it has 9 F at 1.99 to 2.15 Å, where Hf had 9 F at 2.06 to 2.21 Å. At a charge of 0, with one unpaired electron and 98% of the atoms' spin on one Nb, it has 8 F at 2.02 to 2.16 Å, where Hf had 9 F at 2.06 to 2.21 Å (of which 1 F is now 3.04 Å away), and lies 0.4 Å off the site.", "HSE06 often makes so wide a gap too narrow, by a few tenths of an eV or, in the widest, by over 2 eV, so levels may lie further from one edge or both than is given, and one just inside the true gap may be missed.", "The remaining notes are on the crystal's structure and ground state.", "The crystal lies 15 meV per atom above another structure of this formula, one built by analogy with a form of K₂HfF₆, in space group C2/c."], "on_the_method": {"known_error": "Twenty donors' levels were 0.13 eV from measured ones on average, but the eight deeper than 0.1 eV were 0.3 off and the worst 1.2."}}, "run_times": {"this_property": ["Our DFT code, r²SCAN single point (9 atoms, 112 k-points): 7 s on 4 vCPUs (Intel Xeon 6975P-C).", "Our DFT code, HSE06 single point with band energies (9 atoms, 54 k-points, bands at 1 k-point): 14 s on 16 vCPUs (AMD EPYC).", "Our DFT code, r²SCAN single point with band energies (9 atoms, 225 k-points, bands at 4 k-points): 7 s on 4 vCPUs (Intel Xeon 6975P-C).", "Our DFT code, r²SCAN DFPT Γ-point phonons, permittivity and Born charges with their ground state (9 atoms, 112 k-points, further k-points of its own for the field's response): 44 s on 4 vCPUs (AMD EPYC).", "pydefect, finite-size charge corrections, 15 runs: 2 to 3 s each on 4 vCPUs (AMD EPYC), summing to 41 s.", "Its runs, timed or not, include those on the perfect crystal, and the semilocal search for the defect's structures."]}}